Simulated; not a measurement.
{"formula": "Eu3Pd4As4", "space_group": "Pmmm", "property": "surface energy and work function", "of": {"face": "(0 1 0)", "terminations": ["EuPd3As2, with Eu2PdAs2 at 2.15 Å beneath it as cut", "Eu2PdAs2, with EuPd3As2 at 2.15 Å beneath it as cut"]}, "method": {"name": "r²SCAN on a slab", "program": "dft", "known_error": "In our r²SCAN tests on four faces of Fe and Ni, work functions were 0.25 to 1.0 eV too low, and Fe's mean surface energy matched measurement; other magnets' are untested."}, "notes": ["The slab was started in the crystal's magnetic order, and no other was tried at the face.", "The surface stress is rough: in our test on one face of a metal, it went from 0.8 to 1.9 N/m with the mesh and the thickness.", "The moments are sizes, for each element's outermost atoms, however deep those lie. Each is within a sphere whose radius is about 0.4 of its atom's shortest bond, so a change in that bond at the face changes the value by that alone.", "The cut breaks 15.1 Eu–As (3.18 to 3.25 Å), 11.3 Eu–Pd (3.30 to 3.35 Å), 7.5 Pd–As (2.44 to 2.62 Å) and 3.8 Pd–Pd (2.99 Å) bonds per nm², for the two new faces together.", "The slab's two sides differ, so its energy and stress are their means, and any pair of numbers is in the order of the terminations.", "The slab is bare and stoichiometric. A learned potential (PET-OMat) chose its cut and starting positions, from which r²SCAN relaxed it, with its middle held. A reconstruction may have been missed, and no other thickness was tried.", "The remaining notes are on the crystal's structure and ground state.", "r²SCAN puts Eu's filled 4f levels too high, which narrows the gap of a compound of divalent Eu or closes it, and its volume can be 5% too small.", "r²SCAN can choose the wrong magnetic order in a metal."], "structure": {"cell": {"a": 4.16, "b": 4.307, "c": 12.764}, "sites": [["Eu", "1a", 0, 0, 0], ["Eu", "2r", 0, 0.5, 0.2987], ["Pd", "1c", 0, 0, 0.5], ["Pd", "1h", 0.5, 0.5, 0.5], ["Pd", "2s", 0.5, 0, 0.1898], ["As", "2s", 0.5, 0, 0.3828], ["As", "2t", 0.5, 0.5, 0.0997]], "relaxed_in": "r²SCAN", "starting_structure": "a calculated one from the Materials Project", "slab": {"atoms": 66, "thickness_A": 12.9, "surface_cell": {"a": 8.32, "b": 13.43, "gamma": 71.9}}}, "values": {"mean_surface_energy_J_per_m2": 1.23, "work_function_eV": [3.99, 3.56], "mean_tensile_surface_stress_averaged_over_directions_N_per_m": 0.5, "outer_atoms_move_out_from_slab_middle_A": [{"Eu": -0.29, "Pd": {"least": -0.12, "greatest": 0.13}, "As": 0.0}, {"Eu": -0.1, "Pd": -0.17, "As": 0.06}], "moment_within_spheres_of_topmost_atoms_μB": [{"Eu": 6.83}, {"Eu": 6.85}], "their_moment_within_spheres_in_the_crystal_μB": [{"Eu": 6.76}, {"Eu": 6.76}]}, "ground_state": {"method": "r²SCAN", "program": "dft", "energy_above_hull_meV_per_atom": 0, "magnetic_order": "antiferromagnetic"}, "run_times": {"this_property": ["The learned potential PET-OMat, first guess at the structure, which DFT may not use (22 atoms): 8 s on 4 vCPUs (AMD EPYC).", "The learned potential PET-OMat, screening and relaxations of candidate slabs, 3 runs (at most 96 atoms): from 29 s (1 face) to 3.5 min (12 faces) on 16 vCPUs (AMD EPYC), summing to 5.0 min.", "r²SCAN relaxation in a fixed cell, 4 runs (spin-polarised, cell with vacuum): from 3.2 min (22 atoms, 45 k-points, 5 steps) to 20 min (66 atoms, 15 k-points, 6 steps) on 16 vCPUs (Intel Xeon), summing to 43 min.", "r²SCAN single point, 7 runs (spin-polarised): from 2.6 min (22 atoms, 91 k-points, cell with vacuum) to 12 min (88 atoms, 20 k-points, cell with vacuum) on 16 vCPUs (Intel Xeon), summing to 45 min.", "Together these used 25 vCPU-hours.", "These runs were for 4 cuts of its faces together."]}}